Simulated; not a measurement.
{"material": "amorphous Sb₃₇Te₆₃", "nominal_atomic_percent": {"Sb": 37.0, "Te": 63.0}, "how_its_cells_were_made": "A learned potential (a NEP) cooled 6 melts of about 100 atoms (starting temperature 1200 K) at 2.1 K/ps, under 0.3 GPa, and another, PET-MAD, annealed them. VASP, in r²SCAN+rVV10 without spin, then relaxed each glass's atoms and volume at 0 K. The melts were cooled under a load, which was chosen to bring six trial glasses near their measured densities. So fast a quench leaves more disorder than a real glass has, and the composition may really crystallise or unmix.", "remarks": ["Some of these results are doubtful; see the notes after them."], "cell": "Number 2 of 5. One cell's values scatter about the glass's.", "atoms_in_the_cell": {"Sb": 38, "Te": 64}, "structure": {"method": "A learned potential's quench, last relaxed in r²SCAN+rVV10 by our DFT code.", "cubic_cell_side_angstrom": 15.346, "positions_angstrom": {"Sb": [[5.17, 11.16, 1.61], [10.54, 9.9, 11.64], [12.36, 13.28, 8.45], [5.46, 6.89, 1.92], [13.62, 6.84, 11.66], [9.09, 5.65, 10.16], [0.74, 11.85, 3.69], [0.2, 10.6, 7.93], [10.02, 1.77, 11.53], [5.12, 5.07, 10.88], [7.28, 9.39, 5.27], [0.28, 8.86, 11.0], [0.04, 14.04, 11.33], [2.08, 7.43, 0.01], [7.84, 13.23, 3.83], [7.56, 13.12, 7.74], [14.29, 5.0, 1.18], [8.22, 2.77, 3.12], [12.97, 1.76, 6.96], [2.17, 1.7, 14.42], [0.76, 4.21, 9.0], [4.38, 14.63, 11.44], [10.34, 6.42, 3.84], [4.11, 9.98, 7.4], [3.73, 14.57, 3.44], [14.01, 2.78, 12.34], [12.98, 6.11, 7.08], [4.27, 3.17, 3.44], [11.86, 13.88, 4.29], [11.17, 9.65, 6.45], [10.57, 3.2, 0.0], [6.38, 2.28, 14.6], [7.05, 3.61, 7.21], [13.61, 11.11, 13.93], [7.54, 9.53, 14.34], [12.35, 14.81, 14.23], [12.11, 2.29, 2.82], [1.3, 6.2, 3.89]], "Te": [[2.88, 4.55, 5.65], [8.42, 14.35, 10.2], [11.52, 5.82, 1.03], [1.51, 9.64, 5.59], [0.39, 6.6, 7.49], [10.67, 0.02, 6.88], [4.11, 15.01, 14.38], [2.46, 12.38, 11.2], [7.34, 12.94, 1.08], [4.2, 9.05, 10.15], [2.18, 12.75, 8.33], [14.42, 4.42, 3.98], [0.83, 9.93, 13.57], [8.08, 8.49, 11.78], [1.11, 2.37, 6.8], [15.16, 13.78, 14.15], [6.16, 1.19, 1.87], [1.68, 13.97, 5.36], [13.9, 13.45, 2.15], [9.76, 11.63, 13.67], [4.96, 14.57, 8.4], [13.58, 1.87, 15.14], [11.11, 4.22, 12.72], [14.9, 7.75, 1.39], [4.81, 1.29, 5.56], [4.03, 3.87, 14.02], [9.2, 7.5, 6.46], [12.2, 8.41, 13.58], [4.05, 3.04, 9.37], [9.35, 0.62, 13.99], [2.48, 7.06, 11.09], [10.07, 11.54, 8.56], [6.95, 4.9, 4.6], [0.04, 5.25, 13.23], [6.7, 6.33, 8.73], [13.93, 0.68, 4.34], [6.66, 13.03, 12.16], [13.52, 10.76, 1.43], [9.9, 11.26, 3.93], [9.75, 3.69, 8.2], [7.95, 4.46, 0.48], [7.56, 8.73, 2.45], [7.55, 3.91, 11.84], [5.5, 7.2, 14.49], [5.03, 7.76, 5.82], [13.59, 11.86, 6.23], [5.43, 11.95, 4.7], [7.61, 1.06, 5.63], [6.73, 10.56, 8.59], [6.43, 1.26, 9.74], [12.76, 7.78, 4.57], [10.28, 0.08, 2.43], [12.3, 8.25, 8.8], [12.46, 0.11, 11.46], [2.12, 1.45, 2.58], [14.85, 0.15, 8.24], [2.26, 4.93, 1.5], [2.53, 12.61, 1.49], [1.27, 1.59, 11.66], [13.74, 11.64, 10.52], [10.82, 3.75, 4.93], [3.22, 8.67, 2.33], [13.32, 3.95, 9.45], [5.13, 11.03, 13.95]]}}, "density": {"method": "The volume that VASP's r²SCAN+rVV10 gave after the learned potential's quench.", "known_error": "It was about 4% under the measured density in 32 chalcogenide glasses and films.", "g_per_cm3": 5.88}, "thermal_conductivity": {"method": "Calculated by the harmonic theory of Allen and Feldman, in r²SCAN+rVV10 without spin, by our plane-wave PAW DFT code. That relaxed the cell's atoms again at its volume, to 0.003 eV/Å, and found its force constants by perturbation theory, at 300 eV and Γ. They were interpolated to 4×4×4 wavevectors, with the long-ranged forces of the Born charges. A mode's diffusivity sums its couplings to the others by the heat flux, and we gave that sum's delta function a Gaussian's standard deviation of 0.26 meV, which is four spacings of the lower half of the modes. The modes have Bose–Einstein statistics, and the structure is frozen at every temperature. Anharmonicity, the long free paths of sound waves, any electrons' heat and a film's interfaces are left out.", "known_error": "It usually reads low, and it failed its check on changes. For about 35 chalcogenide glasses and films at room temperature, it gave a median of about 0.75 of the measured value, and 0.6 to 1.15 for eight in ten. Most bulk selenides read about 0.7, as did Ge₂Sb₂Te₅, the best-measured film, while one laboratory's films and two Te-rich glasses mostly read high. It followed the changes among bulk Ge–Ga–Se glasses, but among like tellurides it did worse than assuming none. Other temperatures are unchecked, and many such glasses soften or crystallise below 600 K.", "at_300_k_w_per_m_k": 0.173, "along_x_y_and_z_at_300_k_w_per_m_k": [0.177, 0.172, 0.171], "by_temperature_w_per_m_k": {"100 K": 0.16, "150 K": 0.168, "200 K": 0.171, "250 K": 0.172, "300 K": 0.173, "400 K": 0.174, "500 K": 0.174, "600 K": 0.175}}, "dielectric_response": {"method": "Perturbation theory in r²SCAN+rVV10 by our DFT code, on one shifted k-point, with the ions' part from the harmonic modes at Γ. One soft mode can dominate that part in a cell.", "known_error": "These weren't checked against measurements, and defect levels in a quenched cell's gap can inflate them. In 99 chalcogenide cells the electronic constant was a median 6% above that of a method in VASP, and the static one 9%. In this cell, the program warned that the k-points may be too few for this response.", "electronic_dielectric_constant": 21.7, "static_dielectric_constant": 71.9, "mean_born_charges_e": {"Sb": 3.89, "Te": -2.31}}, "notes_on_the_results": {"remarks": ["5 of the 6 melts showed Bragg peaks at first, and ended amorphous only when cooled again, faster.", "1 of the 6 melts ended with crystallites or stacked layers, and is left out."]}, "run_times": ["r²SCAN+rVV10 relaxation, perturbation theory with a field and Allen–Feldman sums in our DFT code (102 atoms): 3,563 s on 16 vCPUs (AMD EPYC)."]}